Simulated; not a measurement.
{"formula": "Sr3LaCo2O8", "space_group": "Cm", "property": "infrared spectrum", "method": {"name": "r²SCAN+U (U = 2.3 eV on Co), from the harmonic vibrations at Γ and the Born charges, with those charges from Berry phases, and with the electronic permittivity in PBEsol+U (U = 3.32 eV on Co)", "program": "dft", "known_error": "In our tests of r²SCAN on 200 measured infrared and Raman lines of 41 crystals, half of the frequencies were within 1.6% and nine in ten within 7%, soft ones worst, but no intensity was compared with a measurement; none of those tests was on a magnet."}, "notes": ["By symmetry, the optical modes are 24A′ + 15A″, seen in both Raman and infrared spectra.", "Only a few kinds of bond are examined in naming a mode's motion, so it may also stretch others.", "The lines are at their harmonic, transverse frequencies, and a negative one is imaginary. Stability away from Γ wasn't calculated. Intensities are areas, averaged over directions and for a mole of the formula as it's written. A relative one has the largest as 100. Brackets give the direction of the field that is absorbed. Only the main shares of the kinetic energy are given.", "The remaining notes are on the crystal's structure and ground state.", "The crystal's structure is within 0.1 Å of space group Amm2.", "In our tests on oxides, the gap in r²SCAN with a U missed measured ones by 0.5 eV on average, and was about as often too wide as too narrow.", "r²SCAN+U can choose the wrong magnetic order, or give one to a crystal that really has none.", "With a U, an order of the d orbitals can distort a crystal far more than it really does."], "caution": "Some of these results are doubtful; see the notes after them.", "structure": {"cell": {"a": 12.52, "b": 5.41, "c": 5.368, "beta": 90.03}, "sites": [["Sr", "2a", 0, 0, 0], ["Sr", "2a", 0.2135, 0, 0.4996], ["Sr", "2a", 0.4974, 0, 0.4985], ["La", "2a", 0.7159, 0, 0.9978], ["Co", "2a", 0.3586, 0, 0.9995], ["Co", "2a", 0.8585, 0, 0.4996], ["O", "2a", 0.0116, 0, 0.4974], ["O", "2a", 0.1946, 0, 0.9984], ["O", "2a", 0.5277, 0, 0], ["O", "2a", 0.6997, 0, 0.5016], ["O", "4b", 0.3541, 0.256, 0.2484], ["O", "4b", 0.3556, 0.2558, 0.7499]], "relaxed_in": "r²SCAN+U (U = 2.3 eV on Co)", "starting_structure": "a calculated one from the Materials Project"}, "values": {"infrared_active_lines": 39, "strongest_line_cm-1": null, "as_calculated_for_the_unstable_structure": {"strongest_line_cm-1": 570, "its_intensity_km_per_mol": 2275, "total_intensity_km_per_mol": 14982, "highest_polar_longitudinal_frequency_cm-1": 650, "lines": [{"frequency_cm-1": -741, "symmetry": "A″ (∥ b)", "relative_intensity": 0, "raman_active": true, "kinetic_energy": "O 100%", "motion": "stretches Co–O"}, {"frequency_cm-1": 90, "symmetry": "A″ (∥ b)", "relative_intensity": 13, "raman_active": true, "kinetic_energy": "La 59%, O 29%"}, {"frequency_cm-1": 112, "symmetry": "A′ (⊥ b)", "relative_intensity": 2, "raman_active": true, "kinetic_energy": "La 59%, Sr 23%, O 16%"}, {"frequency_cm-1": 130, "symmetry": "A′ (⊥ b)", "relative_intensity": 0, "raman_active": true, "kinetic_energy": "Sr 87%"}, {"frequency_cm-1": 131, "symmetry": "A″ (∥ b)", "relative_intensity": 3, "raman_active": true, "kinetic_energy": "Sr 91%"}, {"frequency_cm-1": 138, "symmetry": "A″ (∥ b)", "relative_intensity": 0, "raman_active": true, "kinetic_energy": "Sr 89%"}, {"frequency_cm-1": 143, "symmetry": "A′ (⊥ b)", "relative_intensity": 0, "raman_active": true, "kinetic_energy": "Sr 68%, La 30%"}, {"frequency_cm-1": 153, "symmetry": "A′ (⊥ b)", "relative_intensity": 0, "raman_active": true, "kinetic_energy": "Sr 86%"}, {"frequency_cm-1": 166, "symmetry": "A″ (∥ b)", "relative_intensity": 29, "raman_active": true, "kinetic_energy": "Sr 50%, O 32%, Co 18%"}, {"frequency_cm-1": 169, "symmetry": "A′ (⊥ b)", "relative_intensity": 15, "raman_active": true, "kinetic_energy": "O 47%, Sr 41%"}, {"frequency_cm-1": 171, "symmetry": "A′ (⊥ b)", "relative_intensity": 0, "raman_active": true, "kinetic_energy": "Sr 88%"}, {"frequency_cm-1": 178, "symmetry": "A′ (⊥ b)", "relative_intensity": 9, "raman_active": true, "kinetic_energy": "O 53%, Co 21%, Sr 18%"}, {"frequency_cm-1": 182, "symmetry": "A″ (∥ b)", "relative_intensity": 0, "raman_active": true, "kinetic_energy": "O 100%"}, {"frequency_cm-1": 211, "symmetry": "A′ (⊥ b)", "relative_intensity": 8, "raman_active": true, "kinetic_energy": "Sr 40%, La 37%"}, {"frequency_cm-1": 212, "symmetry": "A′ (⊥ b)", "relative_intensity": 7, "raman_active": true, "kinetic_energy": "Sr 58%, Co 32%"}, {"frequency_cm-1": 220, "symmetry": "A″ (∥ b)", "relative_intensity": 2, "raman_active": true, "kinetic_energy": "O 63%, Co 19%"}, {"frequency_cm-1": 232, "symmetry": "A″ (∥ b)", "relative_intensity": 3, "raman_active": true, "kinetic_energy": "O 87%"}, {"frequency_cm-1": 243, "symmetry": "A′ (⊥ b)", "relative_intensity": 35, "raman_active": true, "kinetic_energy": "Co 78%, O 19%"}, {"frequency_cm-1": 260, "symmetry": "A′ (⊥ b)", "relative_intensity": 16, "raman_active": true, "kinetic_energy": "O 80%, Co 19%"}, {"frequency_cm-1": 270, "symmetry": "A″ (∥ b)", "relative_intensity": 0, "raman_active": true, "kinetic_energy": "O 97%"}, {"frequency_cm-1": 276, "symmetry": "A′ (⊥ b)", "relative_intensity": 19, "raman_active": true, "kinetic_energy": "O 74%, Co 25%"}, {"frequency_cm-1": 286, "symmetry": "A′ (⊥ b)", "relative_intensity": 14, "raman_active": true, "kinetic_energy": "O 86%"}, {"frequency_cm-1": 295, "symmetry": "A″ (∥ b)", "relative_intensity": 16, "raman_active": true, "kinetic_energy": "O 66%, Co 31%"}, {"frequency_cm-1": 323, "symmetry": "A″ (∥ b)", "relative_intensity": 0, "raman_active": true, "kinetic_energy": "O 100%"}, {"frequency_cm-1": 337, "symmetry": "A′ (⊥ b)", "relative_intensity": 85, "raman_active": true, "kinetic_energy": "O 79%, Co 18%"}, {"frequency_cm-1": 342, "symmetry": "A″ (∥ b)", "relative_intensity": 55, "raman_active": true, "kinetic_energy": "O 65%, Co 34%"}, {"frequency_cm-1": 349, "symmetry": "A′ (⊥ b)", "relative_intensity": 66, "raman_active": true, "kinetic_energy": "O 75%, Co 23%"}, {"frequency_cm-1": 374, "symmetry": "A′ (⊥ b)", "relative_intensity": 1, "raman_active": true, "kinetic_energy": "O 100%"}, {"frequency_cm-1": 387, "symmetry": "A″ (∥ b)", "relative_intensity": 0, "raman_active": true, "kinetic_energy": "O 100%"}, {"frequency_cm-1": 398, "symmetry": "A′ (⊥ b)", "relative_intensity": 5, "raman_active": true, "kinetic_energy": "O 95%", "motion": "stretches Co–O"}, {"frequency_cm-1": 415, "symmetry": "A′ (⊥ b)", "relative_intensity": 15, "raman_active": true, "kinetic_energy": "Co 52%, O 47%"}, {"frequency_cm-1": 426, "symmetry": "A′ (⊥ b)", "relative_intensity": 16, "raman_active": true, "kinetic_energy": "O 71%, Co 28%", "motion": "stretches Co–O"}, {"frequency_cm-1": 426, "symmetry": "A″ (∥ b)", "relative_intensity": 7, "raman_active": true, "kinetic_energy": "Co 59%, O 40%"}, {"frequency_cm-1": 458, "symmetry": "A′ (⊥ b)", "relative_intensity": 18, "raman_active": true, "kinetic_energy": "O 99%"}, {"frequency_cm-1": 478, "symmetry": "A′ (⊥ b)", "relative_intensity": 0, "raman_active": true, "kinetic_energy": "O 94%", "motion": "stretches Co–O"}, {"frequency_cm-1": 485, "symmetry": "A′ (⊥ b)", "relative_intensity": 2, "raman_active": true, "kinetic_energy": "O 99%"}, {"frequency_cm-1": 570, "symmetry": "A′ (⊥ b)", "relative_intensity": 100, "raman_active": true, "kinetic_energy": "O 92%", "motion": "stretches Co–O"}, {"frequency_cm-1": 599, "symmetry": "A″ (∥ b)", "relative_intensity": 94, "raman_active": true, "kinetic_energy": "O 89%", "motion": "stretches Co–O"}, {"frequency_cm-1": 604, "symmetry": "A′ (⊥ b)", "relative_intensity": 0, "raman_active": true, "kinetic_energy": "O 100%", "motion": "stretches Co–O"}]}}, "ground_state": {"method": "r²SCAN+U", "program": "dft", "energy_above_hull_meV_per_atom": 0, "magnetic_order": "antiferromagnetic", "kind_of_order_is_decided_in_this_method": false}, "notes_on_the_results": {"notes": ["HSE06 gave no electronic permittivity. In HSE06 this magnet came out with no gap, or almost none. Its states weren't searched in that functional, so that needn't be the lowest. So PBEsol stood in for HSE06, with a U of 3.32 eV on Co. In our tests PBEsol+U's value was 8 to 34% above HSE06's in seven magnets, and 81% in one with a narrow gap, so it doesn't compare well with another crystal's in HSE06.", "The second strongest line, at 599 cm⁻¹, is 94% as strong as the strongest, so a small error could make them change places. No line or strength counts as a value, since the structure is unstable.", "The Born charges, as means over directions and each element's atoms, are 2.50 for Sr, 4.05 for La, 4.42 for Co and −2.55 for O. A line's dipole needn't follow from the mean Born charges, since their principal values run from 2.56 to 6.33 for Co and from −4.93 to −1.20 for O.", "An imaginary frequency means that in r²SCAN+U the crystal would distort along that vibration. Moving the atoms along the vibration at 741i cm⁻¹ would lower the space group to P1.", "The remaining notes are on the crystal's structure and ground state.", "The crystal's relaxation began in space group Amm2 with 14 atoms in the primitive cell, and didn't keep that symmetry."]}, "run_times": {"this_property": ["r²SCAN+U finite-difference Γ-point phonons with their ground state (28 atoms, 64 k-points, spin-polarised): 2.0 h on 16 vCPUs (Intel Xeon).", "r²SCAN+U single point with Berry-phase polarisation, 53 runs (28 atoms, 147 k-points, spin-polarised): 43 s to 6.2 min each on 16 vCPUs, summing to 2.3 h.", "HSE06 single point (28 atoms, 24 k-points, spin-polarised): 59 min on 16 vCPUs (Intel Xeon).", "PBEsol+U single point, 6 runs (28 atoms, 32 k-points, spin-polarised): 47 to 77 s each on 4 vCPUs (AMD EPYC), summing to 6.3 min.", "PBEsol+U single point (28 atoms, 100 k-points, spin-polarised): 28 s on 16 vCPUs (AMD EPYC).", "PBEsol+U search for the lowest filling of the orbitals (28 atoms, 8 k-points, spin-polarised, light settings): 6.5 min on 4 vCPUs (AMD EPYC).", "PBEsol+U single point with band energies, 3 runs (28 atoms, 100 k-points, spin-polarised): from 35 s (bands at 10 k-points) to 59 s (bands at 125 k-points) on 16 vCPUs, summing to 2.2 min.", "PBEsol+U DFPT permittivity and Born charges with their ground state (28 atoms, 100 k-points, 864-point k-mesh for the field's response in a reduced basis, spin-polarised): 22 min on 32 vCPUs (Intel Xeon).", "Together these used 97 vCPU-hours."]}}